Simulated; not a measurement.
{"formula": "MnCo5", "space_group": "Cmmm", "property": "orbital make-up of the electronic states", "method": {"name": "r²SCAN, with Löwdin's projections of the states", "program": "our DFT code", "known_error": "In our tests on 61 crystals, our DFT code and VASP agreed within 0.05 eV on a centre and 1 point on a share nine times in ten, but another choice of orbitals often changes a share by 10 to 60% of itself, and typically moves a centre by 0.1 eV, or by 0.3 for an early metal's d and 0.7 for a metal's p."}, "notes": ["Our DFT code projects the states on free atoms' orbitals, made orthogonal by Löwdin's method, and our own script averages over energy, so counts and shares are approximate.", "A shell's centre is the mean energy of the middle 80% of its filled states, over all its element's atoms, and its marks are the means around their 10% and 90% points. Its count includes its share of the bonds, so a formally empty shell has one too.", "Energies are from the Fermi level, and states are counted down to −12 eV. A shell may have gaps between its marks, so its centre is a mean and needn't be a level. Weight in a distant band can pull a mark far out, and the centre too.", "Densities of states are of both spins, and are converged to about 5%, except beside narrow peaks and in dips. Those at the Fermi level are averaged over about 0.1 eV, so beside a steep edge they take in its tail.", "The rest of the states lies in shells that aren't named, such as most elements' outer s, or in no orbital, as between the atoms. Most metals' empty p shells aren't projected on, so their neighbours' counts and shares take in part of that weight.", "The remaining notes are on the crystal's structure and ground state.", "r²SCAN puts the magnetic metals Cr, Fe and Co too low in energy beside many of their compounds, so one that has been made can seem unstable, most of all where that element is among its competing phases.", "r²SCAN can give a metal moments that are too large, or that the real one lacks, and can choose the wrong order."], "values": {"filled_shells": {"Mn 3d": {"electrons_per_atom": 5.8, "centre_eV": -2.29, "lower_mark_eV": -4.6, "upper_mark_eV": -0.8}, "Co 3d": {"electrons_per_atom": 7.8, "centre_eV": -2.67, "lower_mark_eV": -4.7, "upper_mark_eV": -0.8}}, "states_at_the_fermi_level_per_eV_per_atom": 0.67, "mean_states_per_eV_per_atom_in_ranges_from_the_fermi_level": {"−1.5 to 0 eV": 1.32, "−0.3 to 0 eV": 0.76, "0 to 0.3 eV": 0.59, "0 to 1.5 eV": 0.87}, "shares_at_the_fermi_level_percent": {"Co 3d": 74, "Mn 3d": 10, "the rest": 16}, "states_at_the_fermi_level_per_eV_per_atom_of_its_element": {"Mn 3d": 0.4, "Co 3d": 0.6}}, "structure": {"cell": {"a": 3.591, "b": 10.524, "c": 3.594}, "sites": [["Mn", "2a", 0, 0, 0], ["Co", "2c", 0.5, 0, 0.5], ["Co", "4i", 0, 0.3265, 0], ["Co", "4j", 0, 0.1716, 0.5]], "relaxed_in": "r²SCAN", "starting_structure": "a calculated one from the Alexandria database"}, "ground_state": {"method": "r²SCAN", "program": "our DFT code", "energy_above_hull_meV_per_atom": 76, "magnetic_order": "ferromagnetic"}, "notes_on_the_results": {"notes": ["Within 1.5 eV of the Fermi level the density of states, per eV and atom and averaged over about 0.1 eV, is highest (1.99) at −1.45 eV. Within 1.5 eV of the Fermi level it is lowest (0.54) at +0.30 eV."]}, "run_times": {"this_property": ["Our DFT code, r²SCAN single point with density of states (6 atoms, 1,210 k-points, 6,498-point k-mesh for the density of states, spin-polarised): 57 s on 16 vCPUs (AMD EPYC)."]}}